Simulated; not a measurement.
{"formula": "Mg4Sn2Bi", "space_group": "P2_1/m", "property": "Mössbauer parameters", "of": {"nucleus": "119Sn"}, "method": {"name": "r²SCAN", "program": "dft", "known_error": "In our tests its isomer shifts missed 27 measured ones by 0.12 mm/s on average, and its splittings were typically a quarter off, and too large for tin(II)."}, "notes": ["The parameters are for atoms at rest. Velocities are for the γ ray of 23.87 keV. The splitting has the sign of eQVzz, for the excited level's tabulated quadrupole moment Q of −132 mb (Stone, IAEA, INDC(NDS)-0833, 2021). A site's number counts its element's sites in the structure's order.", "The isomer shift is against CaSnO₃ or SnO₂, from the density at the nucleus by a straight line that is fitted to the measured shifts of 27 sites. How well it ranks similar crystals hasn't been tested.", "Spin–orbit coupling is left out, which can move the gradients at and beside Sn and Bi. In our tests it moved some heavy elements' by next to nothing, and Bi's in Bi₂Se₃ by over half.", "The remaining notes are on the crystal's structure and ground state.", "r²SCAN puts grey tin, the reference for Sn, about 0.1 eV per atom too far below white tin, the metal (against the real difference in Mehl et al., arXiv:2010.07168). So a metal's formation energy can be about 0.1 eV too high for each Sn atom, as our fit to measured intermetallics also finds, with a wide scatter. That changes its energy above the hull only where elemental Sn is a competing phase."], "caution": "Some of these results are doubtful; see the notes after them.", "structure": {"cell": {"a": 5.887, "b": 6.264, "c": 9.434, "beta": 94.22}, "sites": [["Mg", "2e", 0.021, 0.25, 0.1832], ["Mg", "2e", 0.812, 0.25, 0.5335], ["Mg", "4f", 0.4409, 0.0002, 0.7251], ["Sn", "2e", 0.283, 0.25, 0.4698], ["Sn", "2e", 0.4974, 0.25, 0.0004], ["Bi", "2e", 0.9596, 0.25, 0.8494]], "relaxed_in": "r²SCAN", "starting_structure": "a calculated one from the Alexandria database"}, "values": {"sites": {"Sn1": {"isomer_shift_mm_per_s": 2.08, "quadrupole_splitting_mm_per_s": 0.11}, "Sn2": {"isomer_shift_mm_per_s": 2.39, "quadrupole_splitting_mm_per_s": 1.24, "Vzz_1e21_V_per_m2": -14.0, "asymmetry": 0.62, "Vzz_axis": "along c"}}, "mean_isomer_shift_mm_per_s": 2.23}, "ground_state": {"method": "r²SCAN", "program": "dft", "energy_above_hull_meV_per_atom": 163, "magnetic_order": "none"}, "notes_on_the_results": {"notes": ["At Sn1, a coarser mesh of k-points changes the quadrupole splitting by 0.03 mm/s.", "So its gradient, in 10²¹ V/m², isn't given as a value: Vzz = −1.31 at 52° to its shortest bond (to Mg) and η = 0.30.", "By Löwdin's projections, Sn1's valence shell holds 1.78 s and 4.13 p electrons, of which the p orbital along the axis of Vzz holds 1.38 electrons, and the two across it 1.38 each on average; Sn2's valence shell holds 1.70 s and 3.22 p electrons, of which the p orbital along the axis of Vzz holds 1.34 electrons, and the two across it 0.94 each on average. These counts move charge from anions to cations, so they compare only between sites with like neighbours, and to about 0.03 electron. In our tests such counts followed large changes of a gradient, but not always those of about 10%. In a few test crystals an s electron was worth about +3.6 mm/s of shift, and a p electron −0.4."]}, "run_times": {"this_property": ["r²SCAN single point with electric field gradients, 2 runs (14 atoms): 24 s (280 k-points) and 33 s (560 k-points) on 16 vCPUs (Intel Xeon).", "r²SCAN single point (14 atoms, 280 k-points): 30 s on 16 vCPUs (Intel Xeon).", "Together these used 23 vCPU-minutes."]}}